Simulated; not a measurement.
{"formula": "K2PuOs3O12", "space_group": "C2", "property": "band gap", "method": {"name": "HSE06, without phonons or spin–orbit coupling", "program": "dft", "known_error": "We have no test on such magnets, and in our tests on four magnetic dioxides of actinides HSE06 missed the measured gap by 0.3 eV on average."}, "notes": ["Whether the gap is direct is judged in the zone of the magnetic cell, which is twice as large as the crystal's primitive cell and folds its bands.", "HSE06 with spin–orbit coupling isn't set up here for magnets.", "Spin–orbit coupling, which is left out, splits a partly filled f shell, and may change this gap markedly.", "The remaining notes are on the crystal's structure and ground state.", "A partly filled 5f shell has several states in r²SCAN, and a calculation can end in one that is up to 0.1 eV per atom above the lowest, with another gap and another ranking of the magnetic orders. An order of the 5f electrons can distort a crystal far more here than it really does: in our tests it strained a cubic one by 3.5%.", "r²SCAN puts the filled 5f levels of plutonium too high and the empty ones too low, which can close a gap.", "Without a U, r²SCAN can turn an insulating oxide or halide with moments into a metal.", "The magnetic orders were compared without spin–orbit coupling, which is strong on Os, and can change which is lowest.", "r²SCAN can give a metal moments that are too large, or that the real one lacks, and can choose the wrong order."], "caution": "Some of these results are doubtful; see the notes after them.", "values": {"band_gap_eV": 0.48, "gap_type": "indirect", "least_direct_gap_eV": 0.6, "band_gap_with_spin_orbit_eV": null}, "structure": {"cell": {"a": 12.459, "b": 7.228, "c": 7.381, "beta": 124.35}, "sites": [["K", "4c", 0.1343, 0, 0.869], ["Pu", "2a", 0, 0.5673, 0], ["Os", "2b", 0, 0.5723, 0.5], ["Os", "4c", 0.2493, 0.8206, 0.4996], ["O", "4c", 0.0825, 0.5754, 0.8108], ["O", "4c", 0.1105, 0.7725, 0.5313], ["O", "4c", 0.1159, 0.3908, 0.5296], ["O", "4c", 0.1347, 0.7843, 0.189], ["O", "4c", 0.1382, 0.357, 0.1902], ["O", "4c", 0.1975, 0.0726, 0.4642]], "relaxed_in": "r²SCAN", "starting_structure": "a calculated one from the Alexandria database"}, "ground_state": {"method": "r²SCAN", "program": "dft", "energy_above_hull_meV_per_atom": 66, "band_gap_eV": 0.0, "band_gap_with_spin_orbit_eV": 0.0, "magnetic_order": "antiferromagnetic", "kind_of_order_is_decided_in_this_method": false}, "notes_on_the_results": {"notes": ["HSE06 can hold up moments and open a false gap in a compound of a 4d or 5d metal that is really a metal, as many ruthenates and molybdates are.", "The remaining notes are on the crystal's structure and ground state.", "The crystal's relaxation began in space group R-3m with 18 atoms in the primitive cell, and didn't keep that symmetry.", "The ground state's moments on plutonium are the spins alone, without the orbital moments that spin–orbit coupling brings. The real moments on plutonium, and their order, may be quite different, or they may vanish.", "The magnetic order is undecided, since the orders that were compared may have ended in different structures or states.", "Against the structure on which the magnetic orders were first compared, the lowest one's relaxation shifts atoms by up to 0.50 Å."]}, "run_times": {"this_property": ["HSE06 single point with band energies, 3 runs (36 atoms, 36 k-points, spin-polarised): from 49 min (bands at 5 k-points) to 55 min (bands at 12 k-points) on 32 vCPUs (Intel Xeon), summing to 2.6 h.", "PBEsol+U single point, 6 runs (36 atoms, 4 k-points, spin-polarised): 53 s to 2.1 min each on 4 vCPUs (Intel Xeon), summing to 8.3 min.", "PBEsol+U search for the lowest filling of the orbitals (36 atoms, 4 k-points, spin-polarised, light settings): 8.9 min on 4 vCPUs (Intel Xeon).", "Together these used 85 vCPU-hours."]}}